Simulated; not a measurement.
{"formula": "Li8Ta2O9", "space_group": "P-1", "property": "point defect", "of": {"defect": "O vacancy", "site": ["O", "2i", 0.4231, 0.3627, 0.0569]}, "method": {"name": "r²SCAN supercell at one k-point, searched from several starting structures in PBEsol, corrected for its size, and set against HSE06's band edges", "program": "VASP 6.6.1, with our DFT code for the band edges and the permittivity, and pydefect 0.10.1 for the correction", "known_error": "Seven anion vacancies' levels were 0.6 eV from measured ones on average; formation energies were 0.5 eV off for Schottky and Frenkel pairs, nearly all in halides, and a like calculation of neutral oxygen vacancies was 0.8 eV off."}, "notes": ["The remaining notes are on the crystal's structure and ground state.", "In a wide-gap oxide of Ti, V, Nb, Ta, Mo or W, the gap in r²SCAN is typically 0 to 15% below the measured edge of absorption, by our tests."], "caution": "Some of these results are doubtful; see the notes after them.", "structure": {"cell": {"a": 5.846, "b": 8.753, "c": 15.172, "alpha": 87.21, "beta": 79.21, "gamma": 70.63}, "sites": [["Li", "2i", 0.0259, 0.1259, 0.0415], ["Li", "2i", 0.0695, 0.6217, 0.4637], ["Li", "2i", 0.0909, 0.878, 0.7354], ["Li", "2i", 0.0976, 0.4095, 0.1404], ["Li", "2i", 0.1726, 0.6242, 0.237], ["Li", "2i", 0.1753, 0.8704, 0.5369], ["Li", "2i", 0.2061, 0.3729, 0.9603], ["Li", "2i", 0.242, 0.9095, 0.3479], ["Li", "2i", 0.287, 0.6269, 0.0493], ["Li", "2i", 0.2897, 0.3757, 0.764], ["Li", "2i", 0.3292, 0.1295, 0.4459], ["Li", "2i", 0.3716, 0.8388, 0.1587], ["Li", "2i", 0.4188, 0.379, 0.5219], ["Li", "2i", 0.4405, 0.877, 0.9794], ["Li", "2i", 0.4481, 0.1237, 0.2623], ["Li", "2i", 0.4727, 0.6602, 0.6468], ["Ta", "2i", 0.0077, 0.375, 0.3487], ["Ta", "2i", 0.1403, 0.1231, 0.8558], ["Ta", "2i", 0.2427, 0.129, 0.6391], ["Ta", "2i", 0.391, 0.6254, 0.8543], ["O", "2i", 0.0223, 0.355, 0.857], ["O", "2i", 0.0361, 0.1384, 0.5549], ["O", "2i", 0.0408, 0.874, 0.2524], ["O", "2i", 0.1021, 0.3766, 0.6591], ["O", "2i", 0.1005, 0.6351, 0.9401], ["O", "2i", 0.1304, 0.1434, 0.3433], ["O", "2i", 0.1459, 0.8889, 0.0632], ["O", "2i", 0.194, 0.6238, 0.7496], ["O", "2i", 0.205, 0.3852, 0.4359], ["O", "2i", 0.2641, 0.8733, 0.8414], ["O", "2i", 0.277, 0.6128, 0.5605], ["O", "2i", 0.3088, 0.3724, 0.247], ["O", "2i", 0.3413, 0.1117, 0.9426], ["O", "2i", 0.3591, 0.8968, 0.6425], ["O", "2i", 0.4217, 0.1255, 0.7501], ["O", "2i", 0.4231, 0.3627, 0.0569], ["O", "2i", 0.4753, 0.8556, 0.441], ["O", "2i", 0.4886, 0.6056, 0.1559]], "relaxed_in": "r²SCAN", "starting_structure": "a guess, made by putting other elements into another crystal's structure, and relaxing or resizing it with learned potentials"}, "values": {"host_band_gap_eV": 5.57, "stable_charges": [2, 1, 0, -1], "transition_levels": [{"charges": "+2/+1", "above_valence_band_eV": 3.7, "below_conduction_band_eV": 1.86}, {"charges": "+1/0", "above_valence_band_eV": 4.47, "below_conduction_band_eV": 1.1}, {"charges": "0/-1", "above_valence_band_eV": 5.37, "below_conduction_band_eV": 0.2}], "formation_energy_with_fermi_level_at_valence_band_top_eV": {"+2": -6.33, "+1": -2.62, "0": 1.85, "-1": 7.21}, "formation_energy_with_fermi_level_in_mid_gap_eV": -0.76, "growth_for_these_energies": {"favours_the_defect": "most", "chemical_potentials_from_elements_at_0_K_eV": {"O": -5.18}, "in_equilibrium_with": ["elemental Ta", "solid Li₂O from the Materials Project"]}, "opposite_growth": {"chemical_potentials_from_elements_at_0_K_eV": {"O": -1.1}, "in_equilibrium_with": ["O₂ gas at 1000 K and 1 bar"], "adds_to_formation_energy_eV": 4.08}, "unpaired_electrons": {"+2": 0, "+1": 1, "0": 0, "-1": 1}, "capture_of_a_carrier": {"charge_before": 1, "captures": "hole", "zero_phonon_line_eV": 3.7, "relaxation_energy_eV": 1.46, "mean_phonon_energy_meV": 66, "huang_rhys_factor": 22.3, "classical_barrier_to_nonradiative_capture_eV": 0.86, "emission_peak_if_radiative_eV": 2.24, "emission_width_at_300_K_eV": 0.79}}, "ground_state": {"method": "r²SCAN", "program": "our DFT code", "energy_above_hull_meV_per_atom": 0, "magnetic_order": "none"}, "notes_on_the_results": {"notes": ["Charges from +2 to −2 were calculated, in a supercell of 152 atoms whose images lie 8.8 Å apart. There, at one mean-value k-point, away from Γ, VASP relaxed twelve defect structures with PBEsol, and then, with r²SCAN, the best at each charge that the defect held. A relaxation stops, often at its first step in the second functional, once it is predicted to gain under 4 meV more in the first or 8 meV in the second, and that gain is counted. One that runs out of steps may have up to 50 meV left. The size correction (after Kumagai and Oba) uses a static permittivity of 15.5 to 18.0 by axis. Of three sites it is on the one that is lowest at a charge of +2, by 0.02 and 0.41 eV in PBEsol. Its other charges were started only there, and on another site its levels may differ. Of the 18 sites that O has, only three were calculated.", "Aligned by the mean electrostatic potential, HSE06's valence-band top lies 0.77 eV below r²SCAN's, and its conduction-band bottom 0.31 eV above r²SCAN's, whose gap is 4.49 eV with the supercell's settings. These values leave out spin–orbit coupling, which narrows the ground state's gap by 0.03 eV. Unless it is said below, a deep level stays put while those edges move, so its depth changes by that edge's shift.", "At a charge of +2, its nearest Ta (at first 1.91 Å away) moves about 0.3 Å outwards, and its 5 nearest Li (at first 2.01 to 2.19 Å away) move about 0.25 Å outwards. At a charge of +1, with one unpaired electron and 47% of the atoms' spin on one Ta, its nearest Ta (at first 1.91 Å away) moves about 0.15 Å outwards, and its 5 nearest Li (at first 2.01 to 2.19 Å away) move about 0.15 Å outwards. At a charge of 0, its nearest Ta (at first 1.91 Å away) moves by under 0.05 Å on average, and its 5 nearest Li (at first 2.01 to 2.19 Å away) move about 0.05 Å outwards. At a charge of −1, with one unpaired electron and 69% of the atoms' spin on one Ta, its nearest Ta (at first 1.91 Å away) moves about 0.05 Å inwards, and its 5 nearest Li (at first 2.01 to 2.19 Å away) move about 0.05 Å outwards.", "At a charge of +1 the defect can capture a hole from the valence-band top, which frees 3.70 eV. The atoms then move, by 3.0 amu^½ Å in mass-weighted distance, and give 1.46 eV to phonons, so the emission peaks at 2.24 eV. Of that relaxation, 0.36 eV is the correction for the cell's size, mostly for the ions' polarisation beyond it. The motion and its forces are only those within the cell. By the forces that set off that motion, the phonons' mean energy is 66 meV, and so the Huang–Rhys factor is 22. That makes the band 0.73 eV wide at half its height in the cold, and 0.79 eV at 300 K. The two states' parabolas cross 0.86 eV up, which is the classical barrier to capture without light. Any error in HSE06's gap passes into these energies. Stiff modes rule the phonons' mean energy, so the Huang–Rhys factor is a lower bound. The hole is taken from its band's edge, though by this method it first traps itself in this crystal, by 0.93 eV, which would lower the zero-phonon line by as much. In our tests in GaN, this method's emission peaks were 0.15 to 0.9 eV too low.", "O₂ is taken as no richer than at 1000 K and 1 bar, and all else is at 0 K. With the Fermi level less than 3.16 eV above the valence-band top its energy is below zero, so it would form until it had pushed the Fermi level back.", "The level (0/−1) lies inside r²SCAN's own conduction band, and would leave the gap if it moved with that edge to HSE06's. By this method, the last electron at a charge of −1 is bound hardly more deeply, if at all, than one that traps itself in the perfect crystal, which gains 0.37 eV with its self-interaction avoided. So it may belong or pass to the host, and that charge may not be stable. In such a compound of Ta, HSE06's gap may be too wide as well as too narrow, and the levels' depths err with it. The edges' error also passes into the formation energies of charged states, and of those with a shallow or localised carrier."]}, "run_times": {"this_property": ["Our DFT code, r²SCAN single point (76 atoms, 16 k-points): 16 s on 16 vCPUs (AMD EPYC).", "Our DFT code, HSE06 single point with band energies (76 atoms, 12 k-points, bands at 6 k-points): 6.6 min on 32 vCPUs (AMD EPYC).", "Our DFT code, r²SCAN single point with band energies (76 atoms, 30 k-points, bands at 4 k-points): 20 s on 16 vCPUs (AMD EPYC).", "Our DFT code, r²SCAN DFPT Γ-point phonons, permittivity and Born charges with their ground state (76 atoms, 16 k-points, further k-points of its own for the field's response): 7.3 min on 16 vCPUs (AMD EPYC).", "pydefect, finite-size charge corrections, 15 runs: 2 to 4 s each on 4 vCPUs, summing to 43 s.", "Its runs, timed or not, include those on the perfect crystal, and any on an element, but not those behind its hull of competing phases."]}}